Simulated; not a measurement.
{"formula": "CoIr2", "space_group": "I4/mmm", "property": "electric field gradients and quadrupole couplings", "method": {"name": "r²SCAN", "program": "dft", "known_error": "These runs use the DFT code's usual PAW data, as the ground state did."}, "notes": ["The gradients are for atoms at rest. Vzz is the tensor's principal value of largest size. A coupling is the size of eQVzz/h, for the isotope's tabulated quadrupole moment Q (Stone, IAEA, INDC(NDS)-0833, 2021).", "Spin–orbit coupling is left out, which can move the gradients at and beside Ir. In our tests it moved some heavy elements' by next to nothing, and Bi's in Bi₂Se₃ by over half.", "The gradients are those of the magnetic state, whose order, uneven filling of the orbitals or slight distortion can give a site a gradient or an asymmetry that the structure's symmetry forbids. Where it makes a site's atoms differ, the largest is given. An NQR line leaves out the hyperfine field of that order, which would split it.", "The remaining notes are on the crystal's structure and ground state.", "r²SCAN puts the magnetic metals Cr, Fe and Co too low in energy beside many of their compounds, so one that has been made can seem unstable, most of all where that element is among its competing phases.", "r²SCAN can give a metal moments that are too large, or that the real one lacks, and can choose the wrong order."], "caution": "Some of these results are doubtful; see the notes after them.", "values": {"sites": {"Co": {"Vzz_1e21_V_per_m2": 2.73, "asymmetry": 0.0, "isotope": "59Co", "quadrupole_coupling_size_MHz": 27.7, "highest_NQR_line_MHz": 5.94}, "Ir": {"Vzz_1e21_V_per_m2": 5.04, "asymmetry": 0.0, "Vzz_axis": "along c", "isotope": "191Ir", "quadrupole_coupling_size_MHz": 99.4, "highest_NQR_line_MHz": 49.7}}}, "structure": {"cell": {"a": 2.692, "c": 10.93}, "sites": [["Co", "2a", 0, 0, 0], ["Ir", "4e", 0, 0, 0.3377]], "relaxed_in": "r²SCAN", "starting_structure": "a calculated one from the Alexandria database"}, "ground_state": {"method": "r²SCAN", "program": "dft", "energy_above_hull_meV_per_atom": 49, "magnetic_order": "antiferromagnetic"}, "notes_on_the_results": {"notes": ["By Löwdin's projections in the DFT code, Ir's d orbitals hold 7.93 electrons, and dxy + dx²−y² − (dxz + dyz)/2 − dz² is −0.05, with z along the axis of Vzz. These counts move charge from anions to cations, so they compare only between sites with like neighbours, and to about 0.03 electron. A positive imbalance makes Vzz more positive, but uneven p orbitals, which aren't counted, often outweigh it.", "The gradient at Ir is less sure than the known error says.", "At Co, a coarser mesh of k-points may change the gradient by up to a quarter, or by 0.04 × 10²¹ V/m² where it is small."]}, "run_times": {"this_property": ["r²SCAN single point with electric field gradients (6 atoms, 4,840 k-points, spin-polarised): 83 s on 4 vCPUs (Intel Xeon).", "r²SCAN single point with electric field gradients on a coarser k-mesh as a check (6 atoms, 2,312 k-points, spin-polarised): 24 s on 4 vCPUs (Intel Xeon).", "r²SCAN single point (6 atoms, 1,176 k-points, spin-polarised): 38 s on 4 vCPUs (AMD EPYC).", "Together these used 9.7 vCPU-minutes."]}}